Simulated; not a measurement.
{"material": "amorphous SiO₂/largely crystalline HfO₂ with an oxide layer of 75% Ba and 25% Gd", "family": "dipole layers between amorphous silica and largely crystalline hafnia", "design": {"dopant": "Gd", "codopant": "Ba", "share": 75}, "added_cations_1e14_per_cm2": {"Ba": 5.44, "Gd": 1.81}, "method": "Learned potentials made this structure. NEP89 quenched the two films, and PET-MAD relaxed them, and then, with every mass set to 25 u, melted the middle of the stack at 5000 K, held it at 3200 K for 4.5 ps, cooled it to 1400 K in 9 ps and then to 100 K, and relaxed it. r²SCAN in VASP at 420 eV (PAW, Γ point, dipole correction) then relaxed it for up to 12 steps, towards 0.12 eV/Å. Atoms tagged 0 stayed where the potentials put them, and those tagged 2 moved as one body. A threshold shift is the vacuum step of a blank, which is the same stack with a layer of HfO₂, less this stack's. The learned potential is poor for open 4f shells, so it melted Y in place of Gd, and only the DFT relaxation tells the two apart. There Gd is trivalent, with its 4f electrons held in the core, so their levels are left out of the gap. Our DFT code has no PAW file of Eu, Gd or Yb with 4f in the core, so VASP calculated these cells. The undoped ones are our DFT code's.", "check_against_measurements": "This method missed its check: for six elements, differences between mean shifts were 0.32 V off, where 0.25 was allowed and predicting no change gives 0.44. That supports a large change's direction, and not its size. The other quantities are unchecked. No measured shift was compared for Ba. Measured with Gd alone, in other stacks: about −0.35 V from a cap of unknown dose, though +0.11 V without the gate's silicon overlayer (Caraveo-Frescas et al., Applied Physics Letters, 2012).", "limits": "There is no silicon channel, gate metal or fixed charge, and the layer was put at the interface by hand. The potentials have no explicit long-range electrostatics. PET-MAD's energies favour large dipoles more than r²SCAN's do, so it probably exaggerates differences between layers. The slab's free faces can set its gap. The melt's height is fixed by an assumed volume for each oxide, which the added thickness mostly repeats.", "note": "This is one small glass. Its step scatters from glass to glass by 0.6 to 1.2 V, depending on the layer, so only the mean of many is a prediction. A state's shares are of its weight inside VASP's PAW spheres, and another division would give other shares.", "zero_of_the_shifts": "The blank only adds HfO₂ to HfO₂, which should shift nothing, yet its vacuum step lies 0.26 ± 0.05 V from that of the stack with no layer, for an unknown cause. So the zero of these shifts is unsure by about that much, and those from the blank were mostly more negative than the measured ones.", "threshold_shift_of_all_cells_V": {"mean": -1.005, "standard_error": 0.079, "cells": 126, "mean_from_the_stack_with_no_layer": -0.74}, "r2SCAN": {"vacuum_step_hafnia_less_silica_eV": -0.775, "slab_gap_eV": 3.735, "highest_filled_state_shares": {"O": 0.89, "Si": 0.0, "Hf": 0.02, "Ba": 0.05, "Gd": 0.04}, "lowest_empty_state_shares": {"O": 0.14, "Si": 0.0, "Hf": 0.86, "Ba": 0.0, "Gd": 0.0}, "threshold_shift_V": 0.001, "largest_force_left_eV_per_angstrom": 0.075, "dopants": {"Ba": {"effective_coordination_number": 5.84, "oxygen_bond_angstrom": 2.724, "share_of_its_oxygens_on_Si": 0.45, "share_of_its_oxygens_on_Hf": 0.55}, "Gd": {"effective_coordination_number": 4.75, "oxygen_bond_angstrom": 2.245, "share_of_its_oxygens_on_Si": 0.1, "share_of_its_oxygens_on_Hf": 0.8}}, "Si_O_Si_bridges": 45, "oxygens_on_one_Si": 6, "O_O_bonds": 0}, "structure_from_the_learned_potentials": {"cell_angstrom": [10.5, 10.5, 30.0], "elements": "O O O O O O Si O O O O Si O Si O O O O O O Si Si O O O Si O O Si Si O O Si O O O Si Si O O O Si O Si O Si O O O O O Si Si Si O O Si Si O Si O Si O Si O O O Si O O O Si O O O Hf O O O Hf Hf Hf O O O Hf Hf O O O O O O O O O O O Hf O O Hf O Hf O Hf O O Hf Hf O O Hf O O Hf Hf Hf O O O O O Hf Hf Hf O O O O O O Hf O O O Hf Hf O O Hf Hf O O O O O O O Ba O O Gd Gd Ba Ba O Ba O Ba Ba", "tags": "10001101011011010100010001101011110100110100101110011000110110110010001012112222121121221212222111111221211221212112211222212111121221121112221211111111111111111", "positions_angstrom": [[6.979, 3.823, 16.104], [0.661, 9.747, 8.331], [6.392, 0.08, 6.066], [7.056, 6.276, 7.956], [8.646, 1.679, 12.277], [6.547, 4.483, 9.777], [3.548, 4.322, 8.578], [2.943, 0.906, 11.914], [1.014, 5.761, 5.708], [0.396, 7.618, 10.275], [7.091, 7.859, 15.768], [2.032, 4.522, 6.007], [4.196, 6.811, 11.967], [7.277, 9.171, 9.964], [0.21, 8.219, 6.213], [8.598, 1.966, 9.61], [8.786, 9.761, 7.056], [3.706, 5.335, 9.828], [6.623, 9.384, 8.481], [3.448, 2.837, 9.225], [7.683, 5.137, 8.887], [4.916, 8.285, 11.762], [4.848, 4.446, 7.609], [6.923, 8.059, 6.131], [3.56, 4.6, 5.355], [10.337, 6.194, 9.683], [5.167, 4.44, 11.973], [0.083, 6.417, 8.12], [0.098, 9.144, 9.76], [8.781, 2.547, 8.081], [8.943, 9.095, 9.831], [2.589, 4.613, 12.123], [2.745, 10.376, 10.728], [3.652, 9.043, 11.019], [0.452, 0.403, 5.953], [0.108, 3.389, 12.288], [10.4, 6.648, 6.51], [6.131, 1.59, 6.634], [0.701, 5.04, 10.379], [7.348, 5.804, 14.082], [1.228, 3.154, 5.558], [0.96, 4.779, 11.998], [7.602, 1.926, 7.193], [0.953, 1.858, 6.519], [0.425, 5.906, 12.941], [5.069, 4.354, 6.002], [8.753, 5.904, 9.868], [6.269, 8.152, 10.75], [6.375, 2.3, 11.112], [2.431, 1.623, 7.129], [10.278, 2.245, 7.573], [9.066, 3.229, 12.69], [7.744, 1.477, 10.907], [3.51, 1.493, 8.321], [5.62, 2.829, 5.682], [5.017, 1.381, 7.787], [7.903, 4.603, 15.067], [6.489, 3.901, 11.277], [8.871, 6.285, 6.023], [3.888, 5.309, 11.453], [1.083, 9.954, 10.791], [7.275, 6.494, 6.364], [7.948, 4.155, 11.956], [8.18, 7.034, 14.917], [2.263, 4.556, 7.619], [8.531, 4.134, 7.949], [7.214, 10.474, 10.931], [10.399, 9.663, 6.886], [6.222, 5.468, 5.61], [3.064, 0.186, 9.13], [8.906, 5.738, 15.828], [7.186, 9.444, 6.945], [7.534, 1.853, 20.79], [4.017, 10.292, 24.632], [8.876, 9.721, 19.535], [9.396, 8.014, 20.473], [9.254, 2.645, 22.631], [7.514, 7.852, 24.587], [7.52, 10.294, 24.635], [5.765, 3.893, 24.215], [5.596, 2.956, 20.524], [7.516, 1.234, 23.11], [2.427, 9.649, 14.738], [9.797, 7.079, 18.709], [4.015, 2.599, 24.582], [0.505, 0.091, 19.163], [4.02, 6.479, 23.109], [9.267, 0.115, 22.821], [1.105, 4.382, 17.534], [4.014, 5.042, 24.64], [3.925, 9.219, 20.644], [2.26, 2.639, 22.63], [0.52, 5.039, 24.645], [9.262, 7.893, 22.629], [5.769, 0.116, 22.818], [5.294, 7.27, 18.632], [9.457, 1.681, 18.905], [0.118, 10.36, 17.282], [2.265, 2.583, 20.578], [0.788, 3.934, 20.518], [2.832, 6.209, 15.752], [5.769, 9.144, 24.207], [5.762, 2.642, 22.627], [2.582, 4.33, 16.192], [7.515, 5.044, 24.644], [9.44, 2.869, 20.495], [7.33, 1.023, 16.979], [0.51, 2.597, 24.585], [9.264, 3.894, 24.219], [5.615, 8.062, 20.427], [5.768, 5.363, 22.825], [4.028, 1.401, 20.957], [7.517, 6.482, 23.115], [4.04, 6.695, 20.969], [2.088, 2.754, 15.094], [2.27, 9.141, 24.208], [0.52, 6.476, 23.112], [7.52, 0.637, 18.948], [3.725, 3.88, 20.376], [2.276, 7.888, 22.623], [7.509, 2.6, 24.588], [4.024, 7.85, 24.58], [9.268, 5.366, 22.832], [2.308, 7.995, 20.402], [4.016, 1.23, 23.107], [0.431, 5.434, 19.184], [0.484, 6.63, 20.994], [7.516, 7.214, 20.807], [0.466, 1.426, 21.004], [0.525, 7.847, 24.579], [0.621, 9.158, 20.638], [2.268, 5.361, 22.822], [9.268, 9.145, 24.212], [4.425, 0.392, 17.187], [2.183, 6.545, 18.945], [0.518, 10.288, 24.638], [5.551, 2.077, 16.684], [3.962, 0.164, 19.115], [5.672, 1.853, 18.873], [2.265, 0.113, 22.819], [0.516, 1.229, 23.112], [2.266, 3.892, 24.215], [2.315, 9.343, 18.742], [5.769, 7.891, 22.623], [6.066, 9.836, 19.474], [5.228, 1.47, 14.835], [9.261, 8.046, 14.311], [5.325, 8.931, 13.161], [6.11, 4.591, 19.69], [7.231, 10.211, 14.267], [2.199, 1.396, 18.98], [8.82, 3.444, 14.29], [3.166, 1.044, 14.111], [4.162, 5.455, 18.975], [10.2, 2.199, 16.455], [7.487, 5.978, 18.071], [9.116, 4.441, 19.36], [4.465, 8.283, 15.845], [4.229, 3.778, 17.166], [0.837, 8.093, 16.576], [1.156, 8.201, 12.992]]}, "structure_after_r2SCAN": {"cell_angstrom": [10.5, 10.5, 30.0], "elements": "O O O O O O Si O O O O Si O Si O O O O O O Si Si O O O Si O O Si Si O O Si O O O Si Si O O O Si O Si O Si O O O O O Si Si Si O O Si Si O Si O Si O Si O O O Si O O O Si O O O Hf O O O Hf Hf Hf O O O Hf Hf O O O O O O O O O O O Hf O O Hf O Hf O Hf O O Hf Hf O O Hf O O Hf Hf Hf O O O O O Hf Hf Hf O O O O O O Hf O O O Hf Hf O O Hf Hf O O O O O O O Ba O O Gd Gd Ba Ba O Ba O Ba Ba", "tags": "10001101011011010100010001101011110100110100101110011000110110110010001012112222121121221212222111111221211221212112211222212111121221121112221211111111111111111", "positions_angstrom": [[6.976, 3.977, 15.897], [0.661, 9.747, 8.331], [6.392, 0.08, 6.066], [7.056, 6.276, 7.956], [8.632, 1.642, 12.25], [6.527, 4.467, 9.739], [3.548, 4.322, 8.578], [2.972, 0.935, 11.867], [1.014, 5.761, 5.708], [0.403, 7.599, 10.277], [7.214, 7.938, 15.571], [2.032, 4.522, 6.007], [4.21, 6.821, 11.961], [7.296, 9.137, 9.952], [0.21, 8.219, 6.213], [8.592, 1.949, 9.598], [8.786, 9.761, 7.056], [3.716, 5.347, 9.817], [6.623, 9.384, 8.481], [3.448, 2.837, 9.225], [7.683, 5.137, 8.887], [4.958, 8.288, 11.738], [4.848, 4.446, 7.609], [6.923, 8.059, 6.131], [3.56, 4.6, 5.355], [10.337, 6.184, 9.681], [5.182, 4.441, 11.953], [0.083, 6.417, 8.12], [0.117, 9.13, 9.769], [8.781, 2.547, 8.081], [8.958, 9.075, 9.807], [2.591, 4.654, 12.104], [2.763, 10.368, 10.721], [3.69, 9.043, 10.998], [0.452, 0.403, 5.953], [0.139, 3.283, 12.158], [10.4, 6.648, 6.51], [6.131, 1.59, 6.634], [0.715, 5.016, 10.336], [7.464, 5.905, 13.848], [1.228, 3.154, 5.558], [0.952, 4.712, 11.95], [7.602, 1.926, 7.193], [0.953, 1.858, 6.519], [0.334, 5.775, 12.919], [5.069, 4.354, 6.002], [8.751, 5.902, 9.87], [6.294, 8.106, 10.726], [6.347, 2.267, 11.065], [2.431, 1.623, 7.129], [10.278, 2.245, 7.573], [9.096, 3.196, 12.592], [7.726, 1.448, 10.882], [3.51, 1.493, 8.321], [5.62, 2.829, 5.682], [5.017, 1.381, 7.787], [7.954, 4.712, 14.875], [6.478, 3.867, 11.229], [8.871, 6.285, 6.023], [3.908, 5.319, 11.44], [1.118, 9.917, 10.797], [7.275, 6.494, 6.364], [7.967, 4.094, 11.847], [8.303, 7.121, 14.703], [2.263, 4.556, 7.619], [8.531, 4.134, 7.949], [7.215, 10.442, 10.909], [10.399, 9.663, 6.886], [6.222, 5.468, 5.61], [3.064, 0.186, 9.13], [8.975, 5.812, 15.643], [7.186, 9.444, 6.945], [7.532, 2.084, 20.524], [4.018, 10.543, 24.348], [8.868, 9.932, 19.279], [9.393, 8.236, 20.202], [9.254, 2.896, 22.346], [7.514, 8.103, 24.302], [7.52, 10.545, 24.35], [5.765, 4.144, 23.93], [5.59, 3.171, 20.247], [7.516, 1.485, 22.825], [2.472, 9.656, 14.619], [9.798, 7.288, 18.466], [4.015, 2.85, 24.297], [0.512, 0.314, 18.921], [4.02, 6.73, 22.824], [9.267, 0.366, 22.536], [1.253, 4.606, 17.348], [4.014, 5.293, 24.356], [3.941, 9.451, 20.366], [2.26, 2.89, 22.345], [0.52, 5.29, 24.36], [9.262, 8.144, 22.345], [5.769, 0.367, 22.533], [5.304, 7.489, 18.354], [9.452, 1.888, 18.673], [0.112, 10.584, 17.047], [2.268, 2.809, 20.306], [0.795, 4.153, 20.252], [2.861, 6.372, 15.454], [5.769, 9.395, 23.922], [5.763, 2.893, 22.342], [2.616, 4.493, 15.906], [7.515, 5.295, 24.36], [9.454, 3.095, 20.228], [7.346, 1.188, 16.757], [0.51, 2.848, 24.301], [9.264, 4.145, 23.935], [5.614, 8.283, 20.15], [5.768, 5.614, 22.54], [4.02, 1.629, 20.682], [7.517, 6.733, 22.83], [4.039, 6.939, 20.689], [2.072, 2.881, 14.909], [2.27, 9.392, 23.923], [0.521, 6.727, 22.828], [7.525, 0.844, 18.719], [3.729, 4.088, 20.092], [2.276, 8.139, 22.338], [7.509, 2.852, 24.303], [4.024, 8.101, 24.296], [9.268, 5.618, 22.548], [2.318, 8.245, 20.151], [4.016, 1.481, 22.823], [0.453, 5.665, 18.946], [0.482, 6.852, 20.728], [7.512, 7.442, 20.538], [0.476, 1.657, 20.733], [0.525, 8.098, 24.295], [0.611, 9.373, 20.367], [2.268, 5.612, 22.538], [9.268, 9.396, 23.928], [4.393, 0.612, 16.915], [2.165, 6.829, 18.689], [0.518, 10.539, 24.354], [5.602, 2.276, 16.436], [3.962, 0.394, 18.848], [5.67, 2.062, 18.602], [2.265, 0.364, 22.534], [0.516, 1.48, 22.827], [2.266, 4.144, 23.93], [2.312, 9.591, 18.511], [5.769, 8.142, 22.338], [6.064, 10.046, 19.199], [5.324, 1.623, 14.614], [9.394, 8.129, 14.116], [5.378, 8.957, 13.118], [6.109, 4.798, 19.424], [7.34, 10.305, 14.221], [2.192, 1.629, 18.709], [8.86, 3.5, 14.17], [3.207, 1.104, 14.066], [4.122, 5.66, 18.655], [10.247, 2.447, 16.288], [7.512, 6.188, 17.842], [9.162, 4.64, 19.058], [4.556, 8.37, 15.691], [4.26, 3.954, 16.847], [0.912, 8.324, 16.399], [1.424, 7.996, 12.936]]}, "run_times": ["melt and quench of 2 cells with the learned potential PET-MAD, 64 runs (161 atoms): 1,948 to 7,378 s each on 4 vCPUs (AMD EPYC, Intel Xeon).", "r²SCAN relaxation in VASP, 126 runs (161 atoms): 1,208 to 7,001 s each on 16 vCPUs (AMD EPYC, Intel Xeon).", "HSE06 single point in VASP, 4 runs (161 atoms): 1,937 to 2,268 s each on 16 vCPUs (AMD EPYC)."]}